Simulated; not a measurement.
{"formula": "BiMnO(AsO4)", "space_group": "P-1", "property": "band gap and magnetic moments under pressure", "method": {"name": "r²SCAN+U (U = 1.7 eV on Mn), from cells of slightly less and more volume with the shape and atoms relaxed, at 0 K", "program": "dft", "known_error": "In our tests of r²SCAN on nine mostly stiff crystals without moments, the gap's dE/d ln V was on average 1.0 eV from the measured one and its dE/dP 7 meV per GPa, though a soft crystal's error per GPa can be many times that, and those tests say nothing of a magnet's slopes."}, "notes": ["The slopes leave out spin–orbit coupling, which can change them.", "The remaining notes are on the crystal's structure and ground state.", "In our tests on oxides of divalent Mn or Ni, the gap in r²SCAN with a U was mostly too narrow, by up to 1.8 eV.", "With spin–orbit coupling a gap in r²SCAN+U is usually too narrow, so it needn't be nearer the real one than the gap without.", "r²SCAN+U can choose the wrong magnetic order, or give one to a crystal that really has none."], "caution": "Some of these results are doubtful; see the notes after them.", "structure": {"cell": {"a": 5.383, "b": 6.922, "c": 6.917, "alpha": 109.42, "beta": 96.45, "gamma": 109.05}, "sites": [["Bi", "2i", 0.0881, 0.027, 0.2565], ["Mn", "2i", 0.3269, 0.7159, 0.8669], ["As", "2i", 0.3489, 0.6193, 0.3224], ["O", "2i", 0.0967, 0.3752, 0.2828], ["O", "2i", 0.2218, 0.7245, 0.1637], ["O", "2i", 0.2637, 0.0469, 0.003], ["O", "2i", 0.3679, 0.407, 0.7397], ["O", "2i", 0.429, 0.7917, 0.5819]], "relaxed_in": "r²SCAN+U (U = 1.7 eV on Mn)", "starting_structure": "a calculated one from the Materials Project"}, "values": {"gap_slope_with_pressure_meV_per_GPa": -13.6, "gap_slope_with_log_volume_eV": 0.78, "least_direct_gap_slope_with_log_volume_eV": 0.87, "log_moment_slope_with_log_volume": 0.02, "hydrostatic_bulk_modulus_GPa": 57.4}, "ground_state": {"method": "r²SCAN+U", "program": "dft", "energy_above_hull_meV_per_atom": 0, "band_gap_eV": 2.73, "band_gap_with_spin_orbit_eV": 2.49, "magnetic_order": "antiferromagnetic"}, "notes_on_the_results": {"notes": ["With 2% less and more volume (steps of 0.02 in ln V), and the shape and atoms relaxed, in the same magnetic order, the pressure changes by +1.23 and −1.06 GPa, which is a bulk modulus of 57.4 GPa. Each 1% of volume changes a by 0.35%, b by 0.32% and c by 0.32%, and the angles too.", "The r²SCAN+U gap changes by −14 meV when squeezed and by +17 meV when stretched, so dE/d ln V is 0.78 eV and dE/dP is −13.6 meV per GPa.", "The least direct gap changes by −16 meV when squeezed and by +19 meV when stretched, so its dE/d ln V is 0.87 eV and its dE/dP is −15.1 meV per GPa.", "The integral of the spin density's size, which is 0.62 μB per atom, changes by −0.04% when squeezed and by +0.04% when stretched, so d ln m/d ln V is 0.02.", "A slope of under 1 eV in the volume is within the method's error, so even its sign is unsure.", "The remaining notes are on the crystal's structure and ground state.", "The ground state's band edges weren't searched for again with spin–orbit coupling, so its gap with that may be too wide."]}, "run_times": {"this_property": ["r²SCAN+U relaxation in a fixed cell, 11 runs (32 atoms, 100 k-points, spin-polarised): from 89 s (3 steps) to 3.1 min (7 steps) on 16 vCPUs (AMD EPYC), summing to 25 min.", "r²SCAN+U single point with band energies, 3 runs (32 atoms, 100 k-points, bands at 80 k-points, spin-polarised): 59 to 63 s each on 16 vCPUs (AMD EPYC), summing to 3.0 min.", "Together these used 7.4 vCPU-hours."]}}